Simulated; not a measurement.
{"formula": "K2Np(PO4)2", "space_group": "P-3", "property": "relaxed structure and formation energy", "method": {"name": "r²SCAN", "program": "dft", "known_error": "On compounds of Pa to Cm in our tests, with or without rVV10, it missed over 50 measured formation enthalpies by 0.07 to 0.08 eV per atom and 147 volumes by 2.2% on average."}, "notes": ["A learned potential took the relaxation's first steps, and DFT finished it. No distortion of lower symmetry was looked for, except any that an order of spins or orbitals brings, so the crystal may be unstable against one.", "The values with spin–orbit coupling rest on a further run, with no atom moved and the spins started along c. All the others leave it out. With Pa to Cm we haven't tested the coupling's effect on the formation energy against measurement, and it can differ much between functionals and between programs.", "The hull is built from a list of measured and predicted phases of these elements, in the same method. Most of those were relaxed by a learned potential and then loosely by DFT, which in a few left the potential's cell as it was.", "In our tests the cohesive energies of Th to Cm missed by up to 1 eV per atom.", "A label such as O1 counts that element's sites, in the structure's order.", "The formation energy is relative to bcc K, α-Np, black P (measured enthalpies usually start from red P or else from white P, which lies higher) and O₂ molecules.", "Our list of phases has no other structure of this formula, so none was compared.", "A partly filled 5f shell has several states in r²SCAN, and a calculation can end in one that is up to 0.1 eV per atom above the lowest, with another gap and another ranking of the magnetic orders.", "The moments on neptunium are the spins alone, without the orbital moment, which opposes the spin and is usually as large or larger. The real moments on neptunium, and their order, may be quite different, or they may vanish.", "Neptunium has no stable isotope, so this crystal is radioactive.", "Its gap is called direct or indirect in the zone of the magnetic cell, which is twice as large as the crystal's primitive cell and folds its bands. r²SCAN puts the filled 5f levels of neptunium too high and the empty ones too low, so the real gap may be much wider than r²SCAN's, as it was by 1.5 to 2 eV in our tests of three dioxides.", "With spin–orbit coupling a gap in r²SCAN is usually too narrow, so it needn't be nearer the real one than the gap without.", "r²SCAN can choose the wrong magnetic order, or give one to a crystal that really has none."], "caution": "Some of these results are doubtful; see the notes after them.", "values": {"formation_energy_eV_per_atom": -2.786, "energy_above_hull_meV_per_atom": 0, "cohesive_energy_eV_per_atom": 5.52, "band_gap_eV": 1.99, "gap_is_direct": true, "least_direct_gap_eV": 1.99, "density_g_per_cm3": 3.82, "volume_Å3_per_atom": 16.88, "magnetic_order": "antiferromagnetic", "kind_of_order_is_decided_in_this_method": false, "net_moment_μB_per_formula_unit": 0.0, "formation_energy_with_spin_orbit_eV_per_atom": -2.786, "band_gap_with_spin_orbit_eV": 1.87, "dimensions_of_bonding": 3, "is_polar": false, "nearest_neighbours_Å": {"P–O": 1.51, "Np–O": 2.25, "K–O": 2.62}, "neighbours": {"K": "7 O (1 at 2.62, 3 at 2.81 and 3 at 3.00 Å)", "Np": "6 O at 2.25 Å [NpO₆ octahedron]", "P": "4 O (1 at 1.51 and 3 at 1.55 Å)", "O1": "1 P at 1.51 Å and 4 K (1 at 2.62 and 3 at 3.00 Å)", "O2": "1 P at 1.55 Å, 1 Np at 2.25 Å and 1 K at 2.81 Å"}, "shortest_distances_of_other_pairs_Å": {"K–P": 3.33}, "lowest_mixture_of_other_formulas": [{"formula": "KNp2(PO4)3", "space_group": "R-3c", "share_of_atoms": 0.503, "formation_energy_eV_per_atom": -2.913, "structure_is_by_analogy": true}, {"formula": "K3Np(PO4)2", "space_group": "P2_1/m", "share_of_atoms": 0.196, "formation_energy_eV_per_atom": -2.749, "structure_is_by_analogy": true}, {"formula": "K4P2O7", "space_group": "C2", "share_of_atoms": 0.182, "formation_energy_eV_per_atom": -2.448, "structure_is_by_analogy": true}, {"formula": "K4NpO2(PO4)2", "space_group": "P4_2/nmc", "share_of_atoms": 0.119, "formation_energy_eV_per_atom": -2.64, "structure_is_by_analogy": true}], "energy_above_that_mixture_meV_per_atom": -22}, "structure": {"cell": {"a": 5.198, "c": 9.375}, "sites": [["K", "2d", "1/3", "2/3", 0.3562], ["Np", "1a", 0, 0, 0], ["P", "2d", "1/3", "2/3", 0.7973], ["O", "2d", "1/3", "2/3", 0.6361], ["O", "6g", 0.0689, 0.374, 0.8554]], "relaxed_in": "r²SCAN", "before_relaxation": {"source": "a guess, made by putting other elements into another crystal's structure, and relaxing or resizing it with learned potentials", "space_group": "P-3", "cell": {"a": 5.256, "c": 9.217}, "sites": [["K", "2d", "1/3", "2/3", 0.3525], ["Np", "1a", 0, 0, 0], ["P", "2d", "1/3", "2/3", 0.7968], ["O", "2d", "1/3", "2/3", 0.6333], ["O", "6g", 0.0778, 0.3742, 0.8555]]}}, "notes_on_the_results": {"notes": ["Through its 6 O, Np shares corners with 6 P. Through its 4 O, P shares corners with 3 Np. That count leaves out K.", "The relaxed crystal is itself among the listed phases, one built by analogy with a form of K₂ZrP₂O₈.", "The magnetic order is undecided, since the states that were compared may fill their orbitals differently."]}, "run_times": {"relaxation_and_ground_state": ["The learned potential PET-OMat, first guess at the structure, which DFT may not use (13 atoms): 9 s on 4 vCPUs (Intel Xeon).", "r²SCAN single point, 3 runs (13 atoms): from 20 s (150 k-points, light settings) to 31 s (96 k-points, spin-polarised, light settings) on 4 vCPUs (Intel Xeon), summing to 82 s.", "r²SCAN single point, 11 runs (spin-polarised): from 8 s (26 atoms, 75 k-points, light settings) to 93 s (13 atoms, 96 k-points, light settings) on 16 vCPUs, summing to 6.2 min.", "r²SCAN relaxation, 3 runs (spin-polarised): from 67 s (26 atoms, 24 k-points, 6 steps) to 2.8 min (13 atoms, 196 k-points, 9 steps) on 16 vCPUs (Intel Xeon), summing to 5.5 min.", "r²SCAN single point with band energies, 3 runs (26 atoms, spin-polarised): from 40 s (16 k-points, bands at 10 k-points) to 2.6 min (80 k-points, bands at 16 k-points) on 16 vCPUs, summing to 4.5 min.", "r²SCAN+SOC single point with band energies, 2 runs (26 atoms, 16 k-points): 3.8 min (bands at 10 k-points) and 36 min (with a search for the band edges over many further k-points) on 16 vCPUs (Intel Xeon).", "Together these used 15 vCPU-hours."]}}